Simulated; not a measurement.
{"material": "amorphous SiO₂/largely crystalline HfO₂ with an oxide layer of 50% Ag and 50% Sn", "family": "dipole layers between amorphous silica and largely crystalline hafnia", "design": {"dopant": "Ag", "codopant": "Sn", "share": 50}, "added_cations_1e14_per_cm2": {"Ag": 3.63, "Sn": 3.63}, "method": "Learned potentials made this structure. NEP89 quenched the two films, and PET-MAD relaxed them, and then, with every mass set to 25 u, melted the middle of the stack at 5000 K, held it at 3200 K for 4.5 ps, cooled it to 1400 K in 9 ps and then to 100 K, and relaxed it. r²SCAN at 500 eV (PAW, Γ point, dipole correction) then relaxed it for up to 12 steps, towards 0.12 eV/Å. Atoms tagged 0 stayed where the potentials put them, and those tagged 2 moved as one body. The undoped stacks' and crystalline oxides' values were calculated beforehand in the DFT code, with the same PAW files. A threshold shift is the vacuum step of a blank, which is the same stack with a layer of HfO₂, less this stack's.", "check_against_measurements": "This method missed its check: for six elements, differences between mean shifts were 0.32 V off, where 0.25 was allowed and predicting no change gives 0.44. That supports a large change's direction, and not its size. The other quantities are unchecked. No measured shift was compared for Ag. No measured shift was compared for Sn.", "limits": "There is no silicon channel, gate metal or fixed charge, and the layer was put at the interface by hand. The potentials have no explicit long-range electrostatics. PET-MAD's energies favour large dipoles more than r²SCAN's do, so it probably exaggerates differences between layers. The slab's free faces can set its gap. The melt's height is fixed by an assumed volume for each oxide, which the added thickness mostly repeats.", "note": "This is one small glass. Its step scatters from glass to glass by 0.6 to 1.2 V, depending on the layer, so only the mean of many is a prediction. A state's shares are as the DFT code divides it among the atoms, and another division would give other shares.", "zero_of_the_shifts": "The blank only adds HfO₂ to HfO₂, which should shift nothing, yet its vacuum step lies 0.26 ± 0.05 V from that of the stack with no layer, for an unknown cause. So the zero of these shifts is unsure by about that much, and those from the blank were mostly more negative than the measured ones.", "threshold_shift_of_all_cells_V": {"mean": -0.548, "standard_error": 0.089, "cells": 108, "mean_from_the_stack_with_no_layer": -0.274}, "r2SCAN": {"vacuum_step_hafnia_less_silica_eV": -0.887, "slab_gap_eV": 2.507, "highest_filled_state_shares": {"O": 0.55, "Si": 0.0, "Hf": 0.03, "Sn": 0.0, "Ag": 0.41}, "lowest_empty_state_shares": {"O": 0.54, "Si": 0.01, "Hf": 0.07, "Sn": 0.2, "Ag": 0.18}, "threshold_shift_V": -0.757, "largest_force_left_eV_per_angstrom": 0.078, "dopants": {"Ag": {"effective_coordination_number": 3.15, "oxygen_bond_angstrom": 2.278, "share_of_its_oxygens_on_Si": 0.14, "share_of_its_oxygens_on_Hf": 0.86}, "Sn": {"effective_coordination_number": 4.57, "oxygen_bond_angstrom": 2.009, "share_of_its_oxygens_on_Si": 0.06, "share_of_its_oxygens_on_Hf": 0.82}}, "Si_O_Si_bridges": 47, "oxygens_on_one_Si": 2, "O_O_bonds": 0}, "structure_from_the_learned_potentials": {"cell_angstrom": [10.5, 10.5, 29.0], "elements": "O O O O O O Si Si Si O O O Si O Si Si Si Si O O O O O Si O O O Si O O Si O O O Si O O O Si O O Si O O O O O Si Si O Si O O O O O Si O O Si O Si O Si Si Si O O Si O O O O Hf Hf O Hf Hf O O Hf O O O Hf O O O O O O O Hf O Hf O O O O O Hf Hf O O O Hf Hf Hf O Hf O Hf O O O Hf O Hf O O O O O Hf O O O O O Hf O O Hf O Hf O O O Hf O O Hf Hf O Sn O O Ag Sn O O Ag Sn O O O O O Ag Sn O Ag", "tags": "110011000000110100011000011101011011011011000001000010111000010101010111122221121222212121222121212221222112111121121212212111122212111111112212111111111111111111", "positions_angstrom": [[8.445, 4.25, 11.784], [9.025, 3.811, 15.119], [2.245, 6.961, 5.957], [9.739, 0.756, 5.17], [0.999, 1.157, 11.156], [7.404, 10.228, 9.895], [4.377, 3.445, 6.738], [8.325, 4.834, 6.519], [2.793, 5.748, 6.885], [3.972, 4.904, 6.106], [1.731, 2.239, 8.809], [9.006, 8.667, 5.498], [5.09, 10.262, 12.151], [4.114, 9.032, 12.606], [6.05, 4.673, 8.747], [7.814, 0.238, 11.396], [5.438, 9.182, 6.575], [8.047, 7.608, 6.295], [8.058, 1.578, 6.941], [2.972, 2.778, 11.056], [3.416, 7.747, 10.494], [2.16, 9.079, 7.708], [0.265, 2.458, 6.747], [9.608, 6.411, 8.53], [4.755, 3.789, 8.299], [6.99, 3.82, 9.732], [2.441, 6.996, 12.88], [0.414, 10.168, 11.218], [3.973, 8.956, 5.899], [1.804, 7.56, 18.498], [6.451, 1.424, 6.819], [7.513, 1.849, 11.497], [3.538, 5.185, 10.561], [10.213, 9.863, 7.378], [9.903, 4.759, 11.186], [0.299, 3.568, 10.523], [1.187, 9.284, 5.3], [5.577, 6.106, 9.398], [3.889, 3.997, 11.602], [9.506, 5.06, 7.631], [9.567, 5.929, 10.085], [1.816, 5.525, 13.18], [5.422, 9.258, 8.218], [1.712, 4.614, 7.357], [3.032, 2.526, 6.625], [6.487, 8.022, 6.168], [5.645, 2.652, 6.107], [3.982, 6.45, 9.668], [9.346, 2.083, 6.081], [3.34, 6.514, 8.198], [2.411, 8.58, 6.172], [6.914, 4.845, 7.366], [6.708, 10.029, 12.39], [8.411, 7.38, 7.904], [0.374, 9.499, 9.777], [9.355, 10.299, 11.754], [1.51, 2.479, 10.392], [0.404, 7.352, 8.301], [8.251, 6.157, 5.582], [1.647, 2.975, 7.379], [6.047, 0.08, 6.015], [2.835, 8.254, 11.951], [5.942, 1.275, 8.352], [7.102, 3.411, 11.29], [10.173, 9.781, 5.757], [5.904, 10.423, 9.254], [8.738, 3.546, 5.597], [4.902, 0.027, 10.541], [0.667, 8.96, 8.321], [5.516, 3.714, 11.822], [1.513, 9.234, 11.999], [3.124, 4.505, 12.96], [1.441, 5.279, 14.712], [2.08, 4.469, 22.297], [9.077, 4.463, 22.303], [0.328, 0.328, 22.006], [0.333, 7.052, 23.399], [7.522, 8.403, 19.644], [4.136, 9.137, 17.987], [7.331, 5.578, 22.018], [2.548, 2.555, 17.188], [7.331, 0.329, 22.012], [5.582, 5.909, 23.83], [0.312, 3.049, 21.814], [3.829, 1.8, 23.398], [9.036, 4.513, 20.077], [2.078, 0.66, 23.816], [5.641, 4.213, 20.17], [5.576, 3.097, 23.783], [10.206, 6.094, 16.831], [2.088, 8.352, 23.762], [3.847, 8.302, 21.81], [0.324, 1.801, 23.397], [4.062, 3.971, 18.044], [3.838, 7.054, 23.398], [4.896, 0.08, 16.189], [9.084, 8.35, 23.775], [0.245, 9.877, 17.827], [2.084, 5.913, 23.821], [2.071, 3.099, 23.764], [5.583, 9.714, 22.294], [4.103, 2.955, 19.778], [9.08, 0.654, 23.823], [3.832, 0.329, 22.004], [5.588, 8.351, 23.773], [0.24, 0.182, 19.602], [4.068, 8.494, 16.103], [5.582, 4.464, 22.306], [5.681, 9.466, 20.039], [7.505, 2.8, 19.647], [2.154, 3.987, 20.23], [3.345, 8.265, 19.576], [5.574, 0.654, 23.821], [1.985, 9.76, 20.217], [4.256, 6.572, 19.542], [7.327, 1.8, 23.405], [5.843, 1.666, 19.828], [9.079, 9.714, 22.296], [4.61, 1.028, 13.028], [9.086, 5.907, 23.827], [3.837, 3.05, 21.817], [9.434, 3.706, 17.693], [3.835, 5.576, 22.013], [8.609, 5.673, 18.205], [9.293, 8.669, 15.836], [6.975, 6.525, 19.258], [7.254, 1.537, 17.69], [9.07, 3.098, 23.781], [7.325, 3.047, 21.82], [2.081, 9.718, 22.29], [9.024, 9.69, 20.212], [0.329, 5.575, 22.012], [5.526, 0.231, 18.323], [3.67, 2.754, 15.519], [0.335, 3.417, 19.416], [9.343, 1.865, 19.757], [1.27, 1.754, 18.817], [3.817, 1.405, 18.394], [0.245, 4.247, 15.98], [5.834, 8.354, 15.057], [0.327, 8.3, 21.813], [7.335, 7.054, 23.405], [5.336, 5.592, 18.278], [7.337, 8.299, 21.815], [0.386, 7.992, 17.088], [6.995, 9.176, 17.787], [7.306, 6.191, 16.696], [8.956, 0.332, 16.88], [5.007, 1.521, 14.868], [1.415, 4.117, 17.705], [6.981, 4.101, 18.021], [1.38, 0.21, 15.575], [7.763, 3.074, 16.404], [9.245, 7.542, 18.686], [4.447, 6.654, 16.741], [2.029, 8.618, 15.836], [1.013, 2.296, 15.877], [6.607, 2.589, 14.893], [3.953, 5.005, 15.367], [7.439, 8.064, 16.104], [0.444, 5.339, 12.306], [0.615, 6.621, 20.05]]}, "structure_after_r2SCAN": {"cell_angstrom": [10.5, 10.5, 29.0], "elements": "O O O O O O Si Si Si O O O Si O Si Si Si Si O O O O O Si O O O Si O O Si O O O Si O O O Si O O Si O O O O O Si Si O Si O O O O O Si O O Si O Si O Si Si Si O O Si O O O O Hf Hf O Hf Hf O O Hf O O O Hf O O O O O O O Hf O Hf O O O O O Hf Hf O O O Hf Hf Hf O Hf O Hf O O O Hf O Hf O O O O O Hf O O O O O Hf O O Hf O Hf O O O Hf O O Hf Hf O Sn O O Ag Sn O O Ag Sn O O O O O Ag Sn O Ag", "tags": "110011000000110100011000011101011011011011000001000010111000010101010111122221121222212121222121212221222112111121121212212111122212111111112212111111111111111111", "positions_angstrom": [[8.466, 4.251, 11.776], [9.06, 3.949, 15.106], [2.245, 6.961, 5.957], [9.739, 0.756, 5.17], [1.017, 1.163, 11.159], [7.413, 10.221, 9.88], [4.377, 3.445, 6.738], [8.325, 4.834, 6.519], [2.793, 5.748, 6.885], [3.972, 4.904, 6.106], [1.731, 2.239, 8.809], [9.006, 8.667, 5.498], [5.118, 10.301, 12.161], [4.126, 9.078, 12.59], [6.05, 4.673, 8.747], [7.83, 0.238, 11.377], [5.438, 9.182, 6.575], [8.047, 7.608, 6.295], [8.058, 1.578, 6.941], [2.996, 2.776, 11.037], [3.452, 7.763, 10.478], [2.16, 9.079, 7.708], [0.265, 2.458, 6.747], [9.608, 6.411, 8.53], [4.755, 3.789, 8.299], [6.999, 3.827, 9.726], [2.492, 7.015, 12.844], [0.43, 10.176, 11.211], [3.973, 8.956, 5.899], [1.823, 7.741, 18.469], [6.451, 1.424, 6.819], [7.528, 1.852, 11.464], [3.557, 5.185, 10.54], [10.213, 9.863, 7.378], [9.926, 4.766, 11.189], [0.327, 3.578, 10.53], [1.187, 9.284, 5.3], [5.589, 6.112, 9.386], [3.903, 4.001, 11.589], [9.506, 5.06, 7.631], [9.577, 5.929, 10.082], [1.852, 5.558, 13.154], [5.422, 9.258, 8.218], [1.712, 4.614, 7.357], [3.032, 2.526, 6.625], [6.487, 8.022, 6.168], [5.645, 2.652, 6.107], [3.998, 6.457, 9.661], [9.346, 2.083, 6.081], [3.34, 6.514, 8.198], [2.411, 8.58, 6.172], [6.914, 4.845, 7.366], [6.73, 10.045, 12.381], [8.411, 7.38, 7.904], [0.387, 9.521, 9.764], [9.37, 10.303, 11.735], [1.528, 2.482, 10.394], [0.404, 7.352, 8.301], [8.251, 6.157, 5.582], [1.647, 2.975, 7.379], [6.047, 0.08, 6.015], [2.868, 8.28, 11.93], [5.942, 1.275, 8.352], [7.12, 3.415, 11.282], [10.173, 9.781, 5.757], [5.91, 10.424, 9.254], [8.738, 3.546, 5.597], [4.924, 0.058, 10.547], [0.667, 8.96, 8.321], [5.534, 3.723, 11.816], [1.531, 9.233, 11.969], [3.126, 4.509, 12.934], [1.501, 5.386, 14.699], [2.148, 4.696, 22.282], [9.145, 4.69, 22.288], [0.396, 0.555, 21.99], [0.401, 7.28, 23.383], [7.577, 8.607, 19.626], [4.149, 9.348, 18.01], [7.399, 5.806, 22.003], [2.615, 2.77, 17.191], [7.399, 0.556, 21.997], [5.65, 6.136, 23.814], [0.38, 3.277, 21.799], [3.897, 2.027, 23.383], [9.097, 4.722, 20.053], [2.146, 0.887, 23.8], [5.701, 4.438, 20.155], [5.645, 3.324, 23.767], [10.236, 6.274, 16.787], [2.156, 8.58, 23.746], [3.915, 8.529, 21.794], [0.392, 2.028, 23.382], [4.101, 4.193, 18.043], [3.906, 7.282, 23.382], [4.92, 0.263, 16.201], [9.152, 8.577, 23.76], [0.284, 10.063, 17.794], [2.152, 6.14, 23.806], [2.14, 3.327, 23.749], [5.651, 9.942, 22.278], [4.171, 3.174, 19.774], [9.148, 0.882, 23.808], [3.9, 0.556, 21.988], [5.656, 8.578, 23.758], [0.295, 0.381, 19.565], [4.079, 8.705, 16.127], [5.651, 4.691, 22.291], [5.781, 9.703, 20.035], [7.57, 3.002, 19.653], [2.22, 4.183, 20.21], [3.344, 8.439, 19.565], [5.642, 0.882, 23.806], [2.029, 9.974, 20.198], [4.332, 6.795, 19.545], [7.395, 2.028, 23.39], [5.901, 1.891, 19.819], [9.147, 9.941, 22.281], [4.653, 1.072, 13.041], [9.154, 6.134, 23.812], [3.905, 3.278, 21.802], [9.469, 3.893, 17.664], [3.903, 5.804, 21.998], [8.647, 5.867, 18.162], [9.289, 8.837, 15.801], [7.045, 6.722, 19.25], [7.303, 1.703, 17.691], [9.138, 3.325, 23.766], [7.393, 3.275, 21.805], [2.149, 9.946, 22.274], [9.092, 9.884, 20.185], [0.397, 5.803, 21.997], [5.566, 0.438, 18.335], [3.761, 2.945, 15.521], [0.396, 3.627, 19.406], [9.397, 2.073, 19.752], [1.31, 1.962, 18.786], [3.867, 1.62, 18.397], [0.271, 4.401, 15.967], [5.817, 8.551, 15.02], [0.395, 8.527, 21.797], [7.403, 7.282, 23.389], [5.389, 5.802, 18.286], [7.405, 8.526, 21.8], [0.391, 8.175, 17.057], [7.008, 9.354, 17.763], [7.325, 6.39, 16.677], [8.966, 0.475, 16.853], [5.048, 1.67, 14.854], [1.448, 4.32, 17.686], [7.02, 4.289, 18.003], [1.422, 0.394, 15.585], [7.792, 3.236, 16.402], [9.292, 7.744, 18.624], [4.48, 6.871, 16.76], [2.043, 8.799, 15.813], [1.099, 2.484, 15.866], [6.701, 2.646, 14.871], [3.951, 5.21, 15.419], [7.425, 8.257, 16.064], [0.466, 5.367, 12.297], [0.624, 6.887, 20.045]]}, "run_times": ["melt and quench of 2 cells with the learned potential PET-MAD, 64 runs (162 atoms): 2,588 to 4,811 s each on 4 vCPUs (AMD EPYC, Intel Xeon).", "r²SCAN relaxation, 127 runs (162 atoms): 123 to 1,212 s each on 16 vCPUs (AMD EPYC, Intel Xeon).", "HSE06 single point, 3 runs (162 atoms): 427 to 565 s each on 16 vCPUs (AMD EPYC)."]}